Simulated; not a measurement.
{"formula": "CuMgVO4", "space_group": "Cmcm", "property": "point defect", "of": {"defect": "Si on V's site"}, "method": {"name": "r²SCAN supercell at one k-point, searched from several starting structures in PBEsol, relaxed in VASP, given its energies by single points in our DFT code, corrected for its size, and set against HSE06's band edges", "program": "VASP 6.6.1 for the supercells' structures, with our DFT code for their energies, our DFT code for the band edges and the permittivity, and pydefect 0.10.1 for the correction", "known_error": "Twenty-four acceptors' levels were 0.26 eV from measured ones on average, and mostly too deep; formation energies were 0.5 eV off for Schottky and Frenkel pairs, nearly all in halides, and a like calculation of neutral oxygen vacancies was 0.8 eV off. All those tests but the oxygen vacancies' had VASP's energies for the supercells, and not our DFT code's. The cells weren't relaxed again in our DFT code, which would usually change the energies only slightly."}, "notes": ["Charges from +1 to −1 were calculated, in a supercell of 84 atoms whose images lie 9.6 Å apart. There, at one mean-value k-point, away from Γ, VASP relaxed eight defect structures with PBEsol, and then, with r²SCAN, the best at each charge that the defect held. A relaxation stops, often at its first step in the second functional, once it is predicted to gain under 4 meV more in the first or 8 meV in the second, and that gain is counted. One that runs out of steps may have up to 50 meV left. The size correction (after Kumagai and Oba) uses a static permittivity of 9.6 to 16.5 by axis.", "Only the nearest neighbours are listed, so longer bonds may be left out. In such a compound of V, HSE06's gap may be too wide as well as too narrow, and the levels' depths err with it. The edges' error also passes into the formation energies of charged states, and of those with a shallow or localised carrier.", "The remaining notes are on the crystal's structure and ground state.", "r²SCAN binds monovalent Cu in oxides too weakly against divalent Cu and the metal, by about 0.1 eV for each Cu atom in our test against measurement. So it makes Cu₂O unstable against CuO and Cu, though the real one is stable.", "r²SCAN puts Cu's and Ag's filled d levels too high, so such a compound's gap is typically 0.8 to 1.5 eV too narrow, and can close."], "caution": "Some of these results are doubtful; see the notes after them.", "values": {"host_band_gap_eV": 2.64, "stable_charges": null, "transition_levels": [{"charges": "0/-1", "above_valence_band_eV": null, "below_conduction_band_eV": null}], "formation_energy_with_fermi_level_at_valence_band_top_eV": {"0": null, "-1": 1.82}, "formation_energy_with_fermi_level_in_mid_gap_eV": 0.51, "growth_for_these_energies": {"favours_the_defect": "most", "chemical_potentials_from_elements_at_0_K_eV": {"Si": -5.98, "V": -5.14}, "in_equilibrium_with": ["the phases into which the crystal would decompose, in its place", "elemental Cu", "solid CuO from the Materials Project", "solid Mg₂V₂O₇ from the Materials Project", "solid SiO₂ from the Materials Project", "solid Mg₃V₂O₈ from the Materials Project"]}, "unpaired_electrons": {"0": 1, "-1": 0}}, "structure": {"cell": {"a": 5.7, "b": 8.624, "c": 6.246}, "sites": [["Cu", "4c", 0, 0.3362, 0.25], ["Mg", "4a", 0, 0, 0], ["V", "4c", 0, 0.6436, 0.25], ["O", "8f", 0, 0.2412, 0.5299], ["O", "8g", 0.2479, 0.0231, 0.25]], "relaxed_in": "r²SCAN", "starting_structure": "a calculated one from the Materials Project"}, "ground_state": {"method": "r²SCAN", "program": "our DFT code", "energy_above_hull_meV_per_atom": 19, "magnetic_order": "none"}, "notes_on_the_results": {"notes": ["Aligned by the mean electrostatic potential, HSE06's valence-band top lies 0.94 eV below r²SCAN's, and its conduction-band bottom 0.35 eV above r²SCAN's, whose gap is 1.35 eV with the supercell's settings. Unless it is said below, a deep level stays put while those edges move, so its depth changes by that edge's shift.", "The formation energies and levels are from single points in our DFT code with r²SCAN, at the same k-point, on the structures that VASP relaxed: the perfect cell's and the defect's at charges of +1, 0 and −1, and also as the trapped hole distorts it. The elements' energies are our DFT code's too, as the chemical potentials are. The structures, the spins, the orbitals that decide which states count and the relaxation that follows a capture are VASP's. So are r²SCAN's own gap and band edges above.", "At a charge of −1, it has 4 O at 1.62 to 1.67 Å, where V had 4 O at 1.70 to 1.77 Å. At a charge of 0, with one unpaired electron and 52% of the atoms' spin on three Cu, it has 4 O at 1.63 to 1.67 Å, where V had 4 O at 1.70 to 1.77 Å.", "These energies put the crystal 19 meV per atom above its competing phases of other formulas, which is within the functional's error, so it is taken as level with them, which narrows the chemical potentials' range or fixes them.", "The following capture's numbers are only for information, and aren't settled, since the energy of one of its two charges isn't. At a charge of 0 the defect can capture an electron from the conduction-band bottom, which frees 1.41 eV. The atoms then move, by 1.9 amu^½ Å in mass-weighted distance, and give 0.24 eV to phonons, so the emission peaks at 1.16 eV. Of that relaxation, 0.18 eV is the correction for the cell's size, mostly for the ions' polarisation beyond it. The motion and its forces are only those within the cell. They relax too little within the cell for the phonons' energy to be told from noise, but by a classical estimate the band is 0.26 eV wide at half its height at 300 K. As it came, that energy is 59 meV, for a Huang–Rhys factor of 4.2, which is only for information. The two states' parabolas cross 1.4 eV up, which is the classical barrier to capture without light. Any error in HSE06's gap passes into these energies. With so little relaxation the barrier can't be told from noise either. The electron is taken from its band's edge, though by this method it first traps itself in this crystal, by 0.24 eV, which would lower the zero-phonon line by as much. In our tests in GaN, this method's emission peaks were 0.15 to 0.9 eV too low.", "This method gives each carrier all of its band edge's move from r²SCAN to HSE06, or none of it, though a carrier may really take a part. Carriers that several atoms near the defect share are given none, which may leave the calculated state too low at a charge of 0. Carriers in a wide orbital are given all of it, which raises the calculated state by 1.9 eV at a charge of +1, and may be too much. So the energy at a charge of +1 or 0 turns on that, and isn't settled. That leaves the list of stable charges and the level (0/−1) unsettled.", "These numbers aren't settled, and are only for information. The charges that came out stable are 0 and −1. With the Fermi level at the valence-band top, the formation energy came out at 1.78 eV at a charge of +1 and 0.59 eV at 0. Counted from the valence-band top, the runs put the level (0/−1) at 1.23 eV.", "O₂ is taken as no richer than at 1000 K and 1 bar, and all else is at 0 K. With the Fermi level less than 0.81 eV below the conduction-band bottom its energy is below zero, so it would form until it had pushed the Fermi level back."]}, "run_times": {"this_property": ["Our DFT code, r²SCAN single point (14 atoms, 60 k-points): 9 s on 4 vCPUs (AMD EPYC).", "Our DFT code, HSE06 single point with band energies (14 atoms, 180 k-points, bands at 3 k-points): 1.7 min on 16 vCPUs (AMD EPYC).", "Our DFT code, r²SCAN single point with band energies (14 atoms, 180 k-points, bands at 4 k-points): 14 s on 4 vCPUs (AMD EPYC).", "Our DFT code, r²SCAN DFPT Γ-point phonons, permittivity and Born charges with their ground state (14 atoms, 128 k-points, further k-points of its own for the field's response): 36 s on 16 vCPUs (AMD EPYC).", "pydefect, finite-size charge corrections, 15 runs: 2 to 4 s each on 4 vCPUs (AMD EPYC), summing to 35 s.", "Our DFT code, r²SCAN single point, 5 runs (84 atoms, 1 k-point): from 21 s (charged cell) to 61 s (spin-polarised) on 4 vCPUs (Intel Xeon), summing to 2.9 min.", "Our DFT code, r²SCAN single point with band energies (14 atoms, 180 k-points, bands at 16 k-points): 26 s on 4 vCPUs (Intel Xeon).", "Its runs, timed or not, include those on the perfect crystal, and any on an element, but not those behind its hull of competing phases."]}}